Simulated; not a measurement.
{"formula": "KVTeO6", "space_group": "P-31c", "property": "Bader charges", "method": {"name": "r²SCAN, with Bader's analysis of the density", "program": "our DFT code", "known_error": "In our tests on over 100 crystals, our DFT code's and VASP's mean charges of an element differed by 0.01 e in the median, and by about 0.3 e at most, in perchlorates, where our DFT code's match a calculation with all the electrons."}, "notes": ["A Bader charge is not an oxidation state: in a salt it's usually smaller, and in an alloy it also counts how the atoms share the space.", "Our own script averages the atoms' charges, and gives any maximum of the density on a bond between two like atoms of a non-metal or metalloid to those atoms.", "The values leave out spin–orbit coupling.", "The remaining notes are on the crystal's structure and ground state.", "The gap in r²SCAN is typically 20 to 30% too narrow, by our tests."], "structure": {"cell": {"a": 5.109, "c": 11.887}, "sites": [["K", "2b", 0, 0, 0], ["V", "2c", "1/3", "2/3", 0.25], ["Te", "2d", "2/3", "1/3", 0.25], ["O", "12i", 0.007, 0.3954, 0.1597]], "relaxed_in": "r²SCAN", "starting_structure": "a calculated one from the Alexandria database"}, "values": {"mean_charges_e": {"K": 0.9, "V": 2.37, "Te": 3.41, "O": -1.11}, "mean_basin_volumes_Å3": {"K": 20.7, "V": 6.3, "Te": 8.8, "O": 15.8}}, "ground_state": {"method": "r²SCAN", "program": "our DFT code", "energy_above_hull_meV_per_atom": 56, "magnetic_order": "none"}, "notes_on_the_results": {"notes": ["The basins leave out 3% of the cell, where the density is under 0.001 electrons per bohr³.", "The remaining notes are on the crystal's structure and ground state.", "The crystal lies 56 meV per atom above another structure of this formula, one from our own calculations in space group Ima2."]}, "run_times": {"this_property": ["Our DFT code, r²SCAN single point with Bader charges (18 atoms, 256 k-points): 45 s on 4 vCPUs (Intel Xeon)."]}}